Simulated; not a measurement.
{"material": "amorphous SiO₂/largely crystalline HfO₂ with an oxide layer of 50% Li and 50% P", "family": "dipole layers between amorphous silica and largely crystalline hafnia", "design": {"dopant": "Li", "codopant": "P", "share": 50}, "added_cations_1e14_per_cm2": {"Li": 3.63, "P": 3.63}, "method": "Learned potentials made this structure. NEP89 quenched the two films, and PET-MAD relaxed them, and then, with every mass set to 25 u, melted the middle of the stack at 5000 K, held it at 3200 K for 4.5 ps, cooled it to 1400 K in 9 ps and then to 100 K, and relaxed it. r²SCAN at 500 eV (PAW, Γ point, dipole correction) then relaxed it for up to 12 steps, towards 0.12 eV/Å. Atoms tagged 0 stayed where the potentials put them, and those tagged 2 moved as one body. The undoped stacks' and crystalline oxides' values were calculated beforehand in the DFT code, with the same PAW files. A threshold shift is the vacuum step of a blank, which is the same stack with a layer of HfO₂, less this stack's. In trials with P alone, no chain of bonds joined the silica to the hafnia in 3 of 16 cells. The shift of such a cell is that of two separate faces with the oxide between them, and not of a bonded gate stack.", "check_against_measurements": "This method missed its check: for six elements, differences between mean shifts were 0.32 V off, where 0.25 was allowed and predicting no change gives 0.44. That supports a large change's direction, and not its size. The other quantities are unchecked. No measured shift was compared for Li. No measured shift was compared for P.", "limits": "There is no silicon channel, gate metal or fixed charge, and the layer was put at the interface by hand. The potentials have no explicit long-range electrostatics. PET-MAD's energies favour large dipoles more than r²SCAN's do, so it probably exaggerates differences between layers. The slab's free faces can set its gap. The melt's height is fixed by an assumed volume for each oxide, which the added thickness mostly repeats.", "note": "This is one small glass. Its step scatters from glass to glass by 0.6 to 1.2 V, depending on the layer, so only the mean of many is a prediction. A state's shares are as the DFT code divides it among the atoms, and another division would give other shares.", "zero_of_the_shifts": "The blank only adds HfO₂ to HfO₂, which should shift nothing, yet its vacuum step lies 0.26 ± 0.05 V from that of the stack with no layer, for an unknown cause. So the zero of these shifts is unsure by about that much, and those from the blank were mostly more negative than the measured ones.", "threshold_shift_of_all_cells_V": {"mean": -0.717, "standard_error": 0.1, "cells": 127, "mean_from_the_stack_with_no_layer": -0.445}, "r2SCAN": {"vacuum_step_hafnia_less_silica_eV": -0.225, "slab_gap_eV": 4.175, "highest_filled_state_shares": {"O": 0.95, "Si": 0.0, "Hf": 0.05, "P": 0.0, "Li": 0.0}, "lowest_empty_state_shares": {"O": 0.6, "Si": 0.35, "Hf": 0.03, "P": 0.0, "Li": 0.01}, "threshold_shift_V": -1.36, "largest_force_left_eV_per_angstrom": 0.116, "dopants": {"Li": {"effective_coordination_number": 3.17, "oxygen_bond_angstrom": 1.991, "share_of_its_oxygens_on_Si": 0.2, "share_of_its_oxygens_on_Hf": 0.6}, "P": {"effective_coordination_number": 3.91, "oxygen_bond_angstrom": 1.537, "share_of_its_oxygens_on_Si": 0.12, "share_of_its_oxygens_on_Hf": 0.69}}, "Si_O_Si_bridges": 45, "oxygens_on_one_Si": 6, "O_O_bonds": 0}, "structure_from_the_learned_potentials": {"cell_angstrom": [10.5, 10.5, 29.0], "elements": "O O Si O O O O Si O O O Si O O O Si O Si Si O O O O O O O Si O Si Si O O O Si O O Si O Si O Si O O O O Si O O Si O Si O O O O Si O O Si O O Si Si O O Si Si O Si Si O O O Hf O Hf O Hf Hf Hf Hf Hf O O O O O Hf O O O O O O O Hf O Hf O Hf O Hf O O Hf O Hf O Hf O O O Hf O O O O Hf O O O O O Hf O Hf Hf O O O Hf O Hf O O O O Hf O Hf O O O O O O O P Li P O P O O O Li O Li Li O O P O O", "tags": "01110110011110011111010011011001010100000110011000001100011110110000110111122212122222121112121122212221112212111122212212121121121111112222212111111111111111111111", "positions_angstrom": [[8.967, 6.445, 8.343], [10.176, 9.619, 13.892], [0.91, 2.957, 13.514], [5.028, 6.662, 9.96], [9.405, 0.626, 8.23], [8.324, 5.538, 12.912], [9.298, 4.984, 10.505], [9.169, 3.607, 6.474], [5.308, 5.463, 5.516], [4.64, 3.234, 15.526], [5.358, 9.012, 10.877], [7.659, 7.006, 13.069], [3.338, 8.45, 12.482], [7.286, 8.563, 8.107], [1.901, 3.538, 7.756], [10.09, 8.86, 12.376], [8.352, 0.837, 10.313], [2.039, 4.381, 9.101], [9.489, 10.382, 9.728], [2.908, 9.43, 9.892], [4.008, 9.13, 7.596], [3.618, 4.73, 9.246], [6.119, 5.39, 7.948], [0.86, 5.498, 9.017], [3.871, 0.454, 11.69], [8.26, 0.617, 12.867], [3.455, 10.267, 8.592], [8.218, 3.073, 11.847], [3.8, 9.381, 11.271], [6.698, 5.622, 6.396], [3.082, 10.198, 5.434], [0.19, 1.547, 13.232], [2.336, 0.606, 7.768], [9.533, 0.639, 13.854], [7.866, 4.524, 6.049], [0.663, 7.672, 12.35], [9.377, 0.523, 6.603], [7.292, 7.122, 6.041], [1.704, 3.716, 6.154], [3.676, 7.601, 5.301], [1.979, 0.696, 6.173], [10.281, 10.001, 11.199], [6.198, 6.991, 12.358], [3.804, 6.419, 7.48], [4.608, 0.813, 9.114], [2.91, 3.749, 11.649], [6.2, 1.479, 11.337], [8.884, 2.026, 6.15], [8.414, 7.812, 9.018], [9.402, 3.874, 8.06], [4.685, 5.792, 8.672], [0.396, 0.261, 6.025], [1.783, 3.569, 10.47], [2.394, 2.855, 12.892], [2.661, 4.949, 5.591], [9.754, 5.168, 8.964], [0.123, 4.007, 5.792], [0.018, 4.086, 12.724], [7.766, 1.535, 11.634], [3.039, 5.276, 12.204], [7.538, 7.447, 10.308], [7.172, 8.71, 6.473], [9.11, 4.416, 12.004], [4.241, 2.969, 11.078], [8.358, 9.813, 6.104], [4.127, 9.036, 5.98], [3.829, 6.07, 5.898], [2.122, 2.226, 5.597], [6.02, 7.55, 10.843], [4.72, 1.449, 10.714], [5.762, 9.239, 5.807], [9.602, 8.827, 9.251], [1.148, 5.876, 14.639], [7.806, 6.191, 16.745], [3.828, 9.921, 20.039], [3.81, 9.451, 22.165], [0.308, 5.57, 23.645], [2.057, 1.614, 23.268], [5.725, 0.053, 19.549], [7.305, 4.207, 22.175], [5.397, 5.42, 19.457], [2.058, 6.866, 23.273], [9.048, 5.617, 21.693], [7.31, 8.015, 23.699], [9.046, 0.366, 21.682], [0.308, 8.012, 23.695], [9.365, 7.475, 18.97], [0.307, 4.204, 22.17], [9.039, 3.834, 15.303], [0.176, 4.568, 20.023], [7.41, 4.254, 20.04], [5.56, 8.336, 21.884], [7.269, 7.346, 14.648], [2.057, 5.616, 21.689], [9.022, 1.051, 18.747], [0.529, 7.996, 15.953], [7.305, 2.762, 23.697], [7.307, 9.453, 22.165], [9.054, 3.09, 21.881], [8.98, 5.707, 19.586], [9.057, 8.336, 21.881], [0.306, 9.452, 22.166], [7.302, 0.32, 23.639], [0.436, 9.635, 19.935], [9.269, 9.51, 18.834], [7.065, 2.493, 14.378], [9.053, 1.616, 23.267], [5.556, 3.09, 21.883], [2.049, 0.229, 19.516], [5.559, 5.619, 21.691], [3.776, 4.268, 20.045], [3.03, 1.195, 17.788], [1.903, 3.86, 19.353], [4.316, 6.816, 18.614], [3.809, 0.317, 23.638], [2.059, 3.087, 21.878], [0.308, 2.76, 23.69], [7.962, 2.632, 18.72], [5.555, 0.367, 21.679], [3.808, 8.011, 23.695], [7.079, 6.241, 18.602], [2.058, 8.337, 21.881], [7.279, 8.238, 16.832], [5.559, 6.866, 23.278], [6.308, 1.861, 19.316], [2.199, 6.841, 13.248], [5.555, 1.613, 23.268], [9.074, 4.728, 17.763], [2.364, 8.091, 14.967], [0.299, 0.319, 23.638], [0.321, 4.783, 16.105], [1.652, 4.099, 17.448], [3.45, 7.321, 16.913], [9.083, 1.297, 15.282], [2.913, 9.324, 17.419], [10.234, 9.375, 17.081], [7.304, 5.57, 23.655], [9.056, 6.867, 23.277], [3.804, 2.759, 23.697], [3.808, 4.203, 22.172], [2.055, 0.364, 21.685], [1.395, 2.023, 19.562], [3.807, 5.569, 23.647], [7.342, 9.498, 19.896], [9.586, 6.596, 15.929], [5.21, 4.196, 17.812], [3.946, 5.54, 16.064], [3.756, 0.079, 17.003], [5.684, 3.546, 13.902], [6.512, 8.53, 15.523], [3.818, 0.356, 15.522], [8.158, 2.591, 15.404], [1.099, 3.189, 15.089], [6.384, 5.063, 15.804], [5.044, 8.086, 15.67], [3.658, 9.349, 14.325], [6.657, 9.865, 14.902], [2.694, 2.698, 16.152], [5.761, 1.053, 15.247], [1.511, 6.872, 17.213], [5.188, 10.385, 17.564], [5.027, 4.47, 16.312], [8.619, 8.171, 12.504], [7.505, 2.49, 16.787]]}, "structure_after_r2SCAN": {"cell_angstrom": [10.5, 10.5, 29.0], "elements": "O O Si O O O O Si O O O Si O O O Si O Si Si O O O O O O O Si O Si Si O O O Si O O Si O Si O Si O O O O Si O O Si O Si O O O O Si O O Si O O Si Si O O Si Si O Si Si O O O Hf O Hf O Hf Hf Hf Hf Hf O O O O O Hf O O O O O O O Hf O Hf O Hf O Hf O O Hf O Hf O Hf O O O Hf O O O O Hf O O O O O Hf O Hf Hf O O O Hf O Hf O O O O Hf O Hf O O O O O O O P Li P O P O O O Li O Li Li O O P O O", "tags": "01110110011110011111010011011001010100000110011000001100011110110000110111122212122222121112121122212221112212111122212212121121121111112222212111111111111111111111", "positions_angstrom": [[8.967, 6.445, 8.343], [10.138, 9.596, 13.88], [0.866, 2.926, 13.498], [5.013, 6.699, 9.93], [9.405, 0.626, 8.23], [8.277, 5.495, 12.863], [9.289, 4.975, 10.493], [9.169, 3.607, 6.474], [5.308, 5.463, 5.516], [4.544, 3.242, 15.473], [5.355, 9.036, 10.868], [7.63, 6.966, 13.021], [3.336, 8.414, 12.446], [7.286, 8.563, 8.107], [1.901, 3.538, 7.756], [10.064, 8.844, 12.362], [8.28, 0.778, 10.285], [2.038, 4.379, 9.103], [9.463, 10.368, 9.721], [2.9, 9.418, 9.875], [4.008, 9.13, 7.596], [3.616, 4.734, 9.244], [6.119, 5.39, 7.948], [0.86, 5.498, 9.017], [3.83, 0.444, 11.675], [8.228, 0.578, 12.838], [3.455, 10.267, 8.592], [8.215, 3.029, 11.789], [3.786, 9.371, 11.258], [6.698, 5.622, 6.396], [3.082, 10.198, 5.434], [0.155, 1.514, 13.202], [2.336, 0.606, 7.768], [9.491, 0.618, 13.833], [7.866, 4.524, 6.049], [0.648, 7.671, 12.325], [9.377, 0.523, 6.603], [7.292, 7.122, 6.041], [1.704, 3.716, 6.154], [3.676, 7.601, 5.301], [1.979, 0.696, 6.173], [10.243, 9.99, 11.19], [6.17, 6.974, 12.316], [3.804, 6.419, 7.48], [4.608, 0.813, 9.114], [2.88, 3.727, 11.647], [6.161, 1.469, 11.355], [8.884, 2.026, 6.15], [8.414, 7.812, 9.018], [9.402, 3.874, 8.06], [4.685, 5.792, 8.672], [0.396, 0.261, 6.025], [1.766, 3.548, 10.454], [2.352, 2.838, 12.883], [2.661, 4.949, 5.591], [9.754, 5.168, 8.964], [0.123, 4.007, 5.792], [-0.012, 4.055, 12.698], [7.728, 1.499, 11.613], [3.019, 5.254, 12.181], [7.528, 7.462, 10.299], [7.172, 8.71, 6.473], [9.083, 4.378, 11.976], [4.206, 2.954, 11.068], [8.358, 9.813, 6.104], [4.127, 9.036, 5.98], [3.829, 6.07, 5.898], [2.122, 2.226, 5.597], [6.008, 7.572, 10.821], [4.693, 1.44, 10.716], [5.762, 9.239, 5.807], [9.608, 8.821, 9.224], [1.114, 5.851, 14.588], [7.76, 6.144, 16.628], [3.827, 9.979, 19.942], [3.81, 9.506, 22.071], [0.308, 5.625, 23.55], [2.057, 1.67, 23.174], [5.723, 0.104, 19.461], [7.305, 4.262, 22.081], [5.397, 5.447, 19.374], [2.058, 6.922, 23.179], [9.048, 5.673, 21.599], [7.31, 8.07, 23.605], [9.046, 0.422, 21.587], [0.308, 8.068, 23.601], [9.334, 7.514, 18.915], [0.307, 4.259, 22.076], [8.965, 3.835, 15.216], [0.164, 4.594, 19.933], [7.408, 4.3, 19.954], [5.56, 8.392, 21.79], [7.22, 7.293, 14.591], [2.057, 5.672, 21.595], [9.036, 1.093, 18.653], [0.47, 8.007, 15.897], [7.305, 2.817, 23.603], [7.307, 9.508, 22.071], [9.054, 3.146, 21.787], [8.983, 5.734, 19.496], [9.057, 8.392, 21.787], [0.306, 9.507, 22.072], [7.302, 0.375, 23.545], [0.437, 9.676, 19.847], [9.257, 9.545, 18.775], [7.004, 2.46, 14.316], [9.053, 1.672, 23.173], [5.556, 3.146, 21.789], [2.047, 0.261, 19.416], [5.559, 5.674, 21.597], [3.783, 4.31, 19.964], [3.008, 1.225, 17.652], [1.906, 3.911, 19.292], [4.314, 6.843, 18.531], [3.809, 0.372, 23.544], [2.059, 3.143, 21.784], [0.308, 2.816, 23.596], [7.978, 2.671, 18.644], [5.555, 0.423, 21.585], [3.808, 8.067, 23.601], [7.072, 6.229, 18.475], [2.058, 8.393, 21.787], [7.212, 8.196, 16.755], [5.559, 6.921, 23.183], [6.322, 1.906, 19.23], [2.174, 6.823, 13.227], [5.555, 1.668, 23.174], [9.077, 4.722, 17.669], [2.316, 8.08, 14.911], [0.299, 0.375, 23.544], [0.281, 4.774, 16.065], [1.645, 4.139, 17.39], [3.403, 7.336, 16.861], [9.029, 1.294, 15.244], [2.916, 9.347, 17.346], [10.187, 9.398, 17.008], [7.304, 5.626, 23.561], [9.056, 6.923, 23.183], [3.804, 2.815, 23.603], [3.808, 4.259, 22.078], [2.055, 0.42, 21.591], [1.433, 2.068, 19.458], [3.807, 5.625, 23.553], [7.326, 9.539, 19.802], [9.549, 6.598, 15.854], [5.156, 4.226, 17.735], [3.888, 5.567, 15.991], [3.751, 0.098, 16.903], [5.633, 3.562, 13.914], [6.466, 8.5, 15.444], [3.817, 0.325, 15.415], [8.095, 2.586, 15.342], [1.026, 3.156, 15.075], [6.307, 5.037, 15.69], [4.987, 8.092, 15.564], [3.677, 9.274, 14.291], [6.654, 9.819, 14.804], [2.627, 2.702, 16.166], [5.733, 0.995, 15.166], [1.469, 6.913, 17.17], [5.185, 10.443, 17.468], [4.951, 4.479, 16.24], [8.604, 8.135, 12.49], [7.453, 2.503, 16.728]]}, "run_times": ["melt and quench of 2 cells with the learned potential PET-MAD, 64 runs (164 atoms): 2,331 to 5,961 s each on 4 vCPUs (AMD EPYC, Intel Xeon).", "r²SCAN relaxation, 128 runs (164 atoms): 110 to 1,378 s each on 16 vCPUs (AMD EPYC, Intel Xeon).", "HSE06 single point, 4 runs (164 atoms): 411 to 694 s each on 16 vCPUs (AMD EPYC, Intel Xeon)."]}